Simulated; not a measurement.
{"formula": "NiIn3", "space_group": "Pnma", "property": "relaxed structure and formation energy", "method": {"name": "r²SCAN", "program": "dft", "known_error": "On alloys and other crystals with few anions or none in our tests, it missed measured formation enthalpies by 0.05 eV per atom and volumes by 1.5% on average. Its competing phases and elements may have used any of our builds. Put on one zero, their energies agreed within 0.13 meV per atom in nine of ten, but about one magnetic run in fifty ended in another state."}, "notes": ["A learned potential took the relaxation's first steps, and DFT finished it. No distortion of lower symmetry was looked for, except any that an order of spins or orbitals brings, so the crystal may be unstable against one.", "The hull is built from a list of measured and predicted phases of these elements, in the same method. Most of those were relaxed by a learned potential and then loosely by DFT, which in a few left the potential's cell as it was.", "In our tests the cohesive energies of 22 transition metals missed by 0.4 eV per atom on average, and a compound carries its elements' errors in proportion.", "The states at the Fermi level are averaged over about 0.1 eV.", "A label such as In1 counts that element's sites, in the structure's order.", "The formation energy is relative to ferromagnetic fcc Ni and tetragonal In."], "structure": {"cell": {"a": 7.142, "b": 8.106, "c": 5.518}, "sites": [["Ni", "4c", 0.136, 0.25, 0.0537], ["In", "4c", 0.493, 0.25, 0.9], ["In", "8d", 0.172, 0.5542, 0.8566]], "relaxed_in": "r²SCAN", "before_relaxation": {"source": "a calculated one from the Alexandria database", "space_group": "Pnma", "cell": {"a": 7.23, "b": 8.063, "c": 5.757}, "sites": [["Ni", "4c", 0.1327, 0.25, 0.0449], ["In", "4c", 0.4794, 0.25, 0.883], ["In", "8d", 0.1744, 0.5583, 0.8531]]}}, "values": {"formation_energy_eV_per_atom": -0.101, "energy_above_hull_meV_per_atom": 51, "cohesive_energy_eV_per_atom": 3.06, "band_gap_eV": 0.0, "states_at_fermi_level_per_eV_per_atom": 0.34, "unenhanced_sommerfeld_coefficient_mJ_per_K2_per_mol_of_atoms": 0.81, "density_g_per_cm3": 8.38, "volume_Å3_per_atom": 19.96, "magnetic_order": "none", "dimensions_of_bonding": 3, "is_polar": false, "nearest_neighbours_Å": {"Ni–In": 2.68}, "neighbours": {"Ni": "9 In (8 at 2.68 to 2.76 and 1 at 3.18 Å)", "In1": "3 Ni (1 at 2.69, 1 at 2.70 and 1 at 3.18 Å, the nearest two 131° apart) and 8 In at 3.12 to 3.38 Å", "In2": "3 Ni (1 at 2.68, 1 at 2.71 and 1 at 2.76 Å) and 8 In at 3.05 to 3.38 Å"}, "lowest_mixture_of_other_formulas": [{"formula": "Ni3In7", "space_group": "Im-3m", "share_of_atoms": 0.833, "formation_energy_eV_per_atom": -0.183, "structure_is_from": "the Materials Project"}, {"formula": "In", "share_of_atoms": 0.167}], "energy_above_that_mixture_meV_per_atom": 51}, "notes_on_the_results": {"notes": ["Another structure of this formula, one built by analogy with a form of CoIn₃, in space group P4_2/mnm, lies 5 meV per atom above the crystal, which counts as a tie, and its volume is about 6% larger.", "The relaxed crystal is itself among the listed phases, one built by analogy with a form of NiAl₃.", "No lower state came from starting with parallel or opposed spins."]}, "run_times": {"relaxation_and_ground_state": ["The learned potential PET-OMat, first guess at the structure, which DFT may not use (16 atoms): 10 s on 4 vCPUs (Intel Xeon).", "r²SCAN single point, 9 runs (16 atoms): from 8 s (120 k-points, light settings) to 54 s (120 k-points, spin-polarised, light settings) on 4 vCPUs, summing to 4.4 min.", "r²SCAN single point, 2 runs (spin-polarised, light settings): 14 s (16 atoms, 120 k-points) and 27 s (32 atoms, 64 k-points) on 16 vCPUs (Intel Xeon).", "r²SCAN single point (32 atoms, 64 k-points, spin-polarised, light settings): 4 s on one H100 GPU.", "r²SCAN relaxation, 2 runs (16 atoms): 83 s (120 k-points, 9 steps) and 99 s (280 k-points, 5 steps) on 4 vCPUs (Intel Xeon 6975P-C).", "r²SCAN single point with band energies (16 atoms, 144 k-points, bands at 150 k-points): 3 s on one H100 GPU.", "Together these used 41 vCPU-minutes and 7 s of an H100."]}}